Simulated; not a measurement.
{"formula": "PdAg14Au", "space_group": "Amm2", "property": "plasma frequency and Fermi velocity", "method": {"name": "r²SCAN", "program": "The DFT code and BoltzTraP2 26.3.1", "known_error": "In our tests on 28 metals, its plasma frequencies missed the measured ones by 13% in the median and were mostly too high, most of all in the magnets Fe and FeSn, at 1.7 and 2.6 times the measured."}, "notes": ["BoltzTraP2 interpolated the bands from 6644 irreducible k-points. The sums over the Fermi surface are at 300 K, without spin–orbit coupling. The plasma frequency is Drude's, unscreened. All electrons are taken to have one mean free path λ, which isn't calculated. Correlations that make electrons heavier are left out."], "structure": {"cell": {"a": 9.463, "b": 5.791, "c": 10.004}, "sites": [["Pd", "2a", 0, 0, 0], ["Ag", "2b", 0.5, 0, 0.1658], ["Ag", "2b", 0.5, 0, 0.6656], ["Ag", "4c", 0.2494, 0, 0.8338], ["Ag", "4c", 0.2504, 0, 0.3329], ["Ag", "4d", 0, 0.2501, 0.2505], ["Ag", "4e", 0.5, 0.2499, 0.4159], ["Ag", "8f", 0.2483, 0.2485, 0.0828], ["Au", "2a", 0, 0, 0.4999]], "relaxed_in": "r²SCAN", "starting_structure": "a calculated one from the Alexandria database"}, "values": {"plasma_frequency_eV": 7.07, "rms_fermi_velocity_1e5_m_per_s": 11.1, "resistivity_times_mean_free_path_1e-16_ohm_m2": 11.6, "lowest_plasma_frequency_eV": 6.57, "highest_plasma_frequency_eV": 7.75, "resistivity_times_mean_free_path_along_best_axis_1e-16_ohm_m2": 10.3, "resistivity_times_mean_free_path_along_worst_axis_1e-16_ohm_m2": 12.6}, "ground_state": {"method": "r²SCAN", "program": "dft", "energy_above_hull_meV_per_atom": 6, "magnetic_order": "none"}, "notes_on_the_results": {"notes": ["The plasma frequency is 7.75 eV along a, 6.83 along c and 6.57 along b, with a root mean square of 7.07. On their own k-mesh, these sums have 0.26 states per eV and atom at the Fermi level.", "The resistivity times λ is 10.3 × 10⁻¹⁶ Ω m² along a, 12.1 along c and 12.6 along b, with a harmonic mean of 11.6."]}, "run_times": {"this_property": ["r²SCAN single point with band energies, 28 runs (16 atoms, 180 k-points): from 18 s (bands at 60 k-points) to 3.4 min (bands at 511 k-points) on 16 vCPUs, summing to 47 min.", "BoltzTraP2, band interpolation and Boltzmann transport, 5 runs (16 atoms): from 11 s (7 bands, 60 irreducible k-points) to 56 s (8 bands, 2,456 irreducible k-points) on 4 vCPUs, summing to 1.9 min.", "BoltzTraP2, band interpolation and Boltzmann transport (16 atoms, 8 bands, 6,644 irreducible k-points): 2.6 min on 32 vCPUs (AMD EPYC).", "Together these used 14 vCPU-hours."]}}